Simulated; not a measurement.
{"material": "GaN with Be on 8.33% of the cation sites and Zr on 8.33% of the cation sites, stress-free", "wanted": "its permittivity, stiffness and piezoelectric constants", "series": ["GaN with 4 X on cation sites and 4 Zr on cation sites, in a cell of 48 formula units, stress-free: the element X changes", "GaN with 4 Be on cation sites and 4 X on cation sites, in a cell of 48 formula units, stress-free: the element X changes", "GaN with n Be on cation sites and n Zr on cation sites, in a cell of 48 formula units, stress-free: the number n changes"], "method": "Plane-wave PAW DFT in our DFT code, at 0 K, in a neutral periodic cell of 48 formula units, Ga40Be4Zr4N48, with a smooth cutoff centred at 570 eV (510 in HSE06). Structures were searched with the learned potential PET-MAD, and relaxed on the forces of r²SCAN+rVV10. The cations are in one fixed quasi-random arrangement. The cell's a and c are relaxed, and it keeps its hexagonal shape. Values in r²SCAN, PBEsol, LDA and HSE06 are each relaxed again in that functional, on its own lattice. Gaps are between the last filled and the first empty level on four k-points that include Γ, after a search for lower electronic states. Optical permittivities and Born charges are by perturbation theory, on k-points that our DFT code refines. The ions' harmonic response, the stiffness and the Berry phases are by finite differences on a shifted 2×2×2 k-mesh, and in HSE06 on those four points.", "definitions": "Permittivities are relative and at fixed strain, stiffnesses are at fixed field, and piezoelectric constants are the proper ones. All are those of one domain, with no part from moving walls, hopping defects or a change of phase. Axis 3 is c, from a cation to the anion that it bonds along c, and the tensors are averaged about it. d33f = e33/C33 and e31f = e31 − e33·C13/C33 are a clamped film's, kt² = e33²/(e33² + ε₀·ε33·C33), and the sound speed is the longitudinal one at open circuit. The effective polar frequency is that at which one vibration with all the Born charges' strength would give the ions' part of the permittivity. The shifts are means along axis 3, for a field or a strain along it, and linearity is tested only there. Coordinations are Hoppe's effective ones.", "known_errors": ["Mean errors of r²SCAN+rVV10 against measurements at room temperature, with marks that were set beforehand: undoped wurtzites' stiffness, 5% on 15 values (mark 10%); undoped wurtzites' piezoelectric constants, 17% on 6 values (mark 20%); undoped wurtzites' static permittivity, 8% on 5 values (mark 15%); d33 in wurtzite alloys other than AlScN, 57% on 4 values (mark 30%), which misses; their gain in d33, 37% on 6 changes with doping (mark 50%); wurtzites' optical permittivity, 12% on 11 values (mark 10%) and 37% on 5 changes with doping (mark 50%), which misses.", "For GaN alone, the sizes were off by these amounts: static permittivity +0 to +1% (2 values); stiffness −2 to +5% (5 values); optical permittivity +1% (1 value).", "Most alloys' measured values are films' or resonators', and laboratories differ by up to about half, so that error may not all be the method's. Strained films, GaN's piezoelectric constants and hosts other than AlN, GaN and ZnO weren't checked against measurements.", "Against denser k-meshes, in three alloys, the semilocal permittivities, stiffnesses and e33 moved by 0.2% at most, and the shears' e by under 2%.", "In 8 polar cells VASP, along our DFT code's patterns of shifts, differed on average by 12.6% in the ions' part of ε33, 1.2% in e33 and 0.3% in C33.", "In 12 nitride alloys, the standard deviation between two or three quasi-random arrangements was 0 to 8% in e33, 1 to 12% in d33f and 0 to 5% in ε33."], "phases": {"wurtzite": {"static_permittivity_33": {"r²SCAN+rVV10": 12.49, "r²SCAN": 12.58, "PBEsol": 13.14, "LDA": 12.7, "HSE06": 12.3}, "static_permittivity_11": {"r²SCAN+rVV10": 10.47, "r²SCAN": 10.54, "PBEsol": 11.03, "LDA": 10.66, "HSE06": 10.19}, "optical_permittivity_33": {"r²SCAN+rVV10": 5.84, "r²SCAN": 5.83, "PBEsol": 6.39, "LDA": 6.23, "HSE06": 5.48}, "optical_permittivity_11": {"r²SCAN+rVV10": 5.65, "r²SCAN": 5.63, "PBEsol": 6.15, "LDA": 6.0, "HSE06": 5.31}, "e33_C_per_m2": {"r²SCAN+rVV10": 1.05, "r²SCAN": 0.97, "PBEsol": 1.01, "LDA": 1.11, "HSE06": 1.03}, "e31_C_per_m2": {"r²SCAN+rVV10": -0.45, "r²SCAN": -0.41, "PBEsol": -0.44, "LDA": -0.49, "HSE06": -0.42}, "e15_C_per_m2": {"r²SCAN+rVV10": -0.28, "r²SCAN": -0.25, "PBEsol": -0.28, "LDA": -0.31, "HSE06": -0.26}, "d33_pm_per_V": {"r²SCAN+rVV10": 4.3, "r²SCAN": 3.9, "PBEsol": 4.4, "LDA": 4.5, "HSE06": 4.2}, "d31_pm_per_V": {"r²SCAN+rVV10": -2.0, "r²SCAN": -1.8, "PBEsol": -2.0, "LDA": -2.1, "HSE06": -1.9}, "d15_pm_per_V": {"r²SCAN+rVV10": -3.3, "r²SCAN": -2.9, "PBEsol": -3.4, "LDA": -3.6, "HSE06": -2.8}, "d33f_pm_per_V": {"r²SCAN+rVV10": 3.05, "r²SCAN": 2.83, "PBEsol": 3.09, "LDA": 3.17, "HSE06": 3.0}, "e31f_C_per_m2": {"r²SCAN+rVV10": -0.78, "r²SCAN": -0.71, "PBEsol": -0.77, "LDA": -0.85, "HSE06": -0.74}, "thickness_coupling_kt2_percent": {"r²SCAN+rVV10": 2.8, "r²SCAN": 2.4, "PBEsol": 2.6, "LDA": 3.0, "HSE06": 2.7}, "C33_GPa": {"r²SCAN+rVV10": 345, "r²SCAN": 342, "PBEsol": 328, "LDA": 349, "HSE06": 343}, "C11_GPa": {"r²SCAN+rVV10": 332, "r²SCAN": 330, "PBEsol": 315, "LDA": 334, "HSE06": 335}, "C12_GPa": {"r²SCAN+rVV10": 134, "r²SCAN": 130, "PBEsol": 127, "LDA": 136, "HSE06": 131}, "C13_GPa": {"r²SCAN+rVV10": 109, "r²SCAN": 105, "PBEsol": 104, "LDA": 113, "HSE06": 107}, "C44_GPa": {"r²SCAN+rVV10": 87, "r²SCAN": 87, "PBEsol": 81, "LDA": 85, "HSE06": 90}, "sound_speed_along_c_km_per_s": {"r²SCAN+rVV10": 7.77, "r²SCAN": 7.74, "PBEsol": 7.57, "LDA": 7.72, "HSE06": 7.75}, "gap_eV": {"r²SCAN+rVV10": 2.41, "r²SCAN": 2.42, "PBEsol": 1.95, "LDA": 2.14, "HSE06": 3.23}, "lattice_constants_A": {"r²SCAN+rVV10": [3.189, 5.149], "r²SCAN": [3.195, 5.16], "PBEsol": [3.191, 5.157], "LDA": [3.162, 5.113], "HSE06": [3.196, 5.15]}, "what_explains_them_in_r²SCAN+rVV10": {"c_over_a": 1.615, "mean_u": 0.3789, "least_and_most_buckling_of_a_column_A": [0.54, 0.72], "volume_per_cation_site_A3": 22.67, "density_g_per_cm3": 5.894, "by_element": {"Ga": {"coordination": 4.0, "bond_A": 1.947, "bader_charge_e": 1.65, "born_charge_11_33_e": [2.65, 2.8], "shift_against_N_pm_per_MV_per_cm": 0.26, "shift_against_N_pm_per_percent_of_strain": 0.86}, "Be": {"coordination": 4.0, "bond_A": 1.829, "bader_charge_e": 1.73, "born_charge_11_33_e": [1.87, 2.02], "shift_against_N_pm_per_MV_per_cm": 0.32, "shift_against_N_pm_per_percent_of_strain": -0.02}, "Zr": {"coordination": 4.0, "bond_A": 2.049, "bader_charge_e": 2.29, "born_charge_11_33_e": [3.86, 4.29], "shift_against_N_pm_per_MV_per_cm": 0.45, "shift_against_N_pm_per_percent_of_strain": 2.34}, "N": {"coordination": 3.9, "bond_A": 1.943, "bader_charge_e": -1.71, "born_charge_11_33_e": [-2.69, -2.86]}}, "effective_polar_frequency_11_33_per_cm": [542, 491], "ions'_part_of_the_permittivity_33": {"linear": 6.65, "between fields of ±1 MV/cm": 6.65}, "with_the_ions_clamped": {"e33_C_per_m2": -0.91, "C33_GPa": 439}, "ions'_part_of_e33_C_per_m2": {"linear": 1.96, "between strains of ±0.5%": 1.96}}}}, "changes": {"from": "GaN, stress-free", "the wurtzite phase's static permittivity along c": {"r²SCAN+rVV10": 1.95, "r²SCAN": 1.95, "PBEsol": 1.95, "LDA": 2.0, "HSE06": 2.02, "methods_agree_on_the_sign": "yes"}, "the wurtzite phase's e33, in C/m²": {"r²SCAN+rVV10": 0.26, "r²SCAN": 0.24, "PBEsol": 0.26, "LDA": 0.3, "HSE06": 0.26, "methods_agree_on_the_sign": "yes"}, "the wurtzite phase's d33 with its plane clamped, in pm/V": {"r²SCAN+rVV10": 1.09, "r²SCAN": 1.01, "PBEsol": 1.13, "LDA": 1.19, "HSE06": 1.08, "methods_agree_on_the_sign": "yes"}, "the wurtzite phase's thickness coupling kt², in %": {"r²SCAN+rVV10": 1.2, "r²SCAN": 1.0, "PBEsol": 1.1, "LDA": 1.3, "HSE06": 1.1, "methods_agree_on_the_sign": "yes"}, "the wurtzite phase's C33, in GPa": {"r²SCAN+rVV10": -59, "r²SCAN": -57, "PBEsol": -54, "LDA": -60, "HSE06": -58, "methods_agree_on_the_sign": "yes"}}, "r²SCAN+rVV10_structure_of_the_wurtzite_phase": {"cell_A": [[9.566, 0.0, 0.0], [0.0, 11.045, 0.0], [0.0, 0.0, 10.298]], "fractional_positions": {"Ga": "0.9974 0.9985 0.9974; 0.1679 0.2474 0.9989; 0.0031 0.1612 0.2516; 0.1695 0.4104 0.2488; 0.0025 0.9979 0.5019; 0.1686 0.2405 0.5021; 0.0017 0.1646 0.7500; 0.1698 0.4166 0.7528; 0.0031 0.5026 0.9949; 0.1656 0.7542 0.9883; 0.0019 0.6735 0.2538; 0.1676 0.9244 0.2565; 0.9996 0.5011 0.5061; 0.1684 0.7600 0.5093; 0.0039 0.6688 0.7489; 0.1739 0.9173 0.7452; 0.3378 0.0011 0.9974; 0.5021 0.2451 0.9943; 0.3334 0.1637 0.2555; 0.4971 0.4046 0.2484; 0.5003 0.2412 0.5066; 0.3366 0.1666 0.7459; 0.3386 0.4971 0.9821; 0.4995 0.7597 0.9838; 0.4989 0.9294 0.2531; 0.4954 0.7627 0.5129; 0.4963 0.9201 0.7499; 0.8299 0.2393 0.9934; 0.6636 0.1576 0.2467; 0.6630 0.9992 0.5005; 0.8322 0.2445 0.5056; 0.6613 0.1661 0.7541; 0.8299 0.4149 0.7531; 0.6607 0.4968 0.9860; 0.8332 0.7570 0.9926; 0.8322 0.9243 0.2468; 0.6666 0.4967 0.5140; 0.8346 0.7538 0.5069; 0.6592 0.6645 0.7501; 0.8293 0.9198 0.7550", "Be": "0.3339 0.0022 0.5038; 0.5027 0.4127 0.7567; 0.3346 0.6684 0.7569; 0.6649 0.0000 0.9984", "Zr": "0.3273 0.6680 0.2354; 0.3378 0.4999 0.5149; 0.8360 0.4113 0.2441; 0.6663 0.6725 0.2489", "N": "0.0016 0.9999 0.1881; 0.1659 0.2471 0.1897; 0.9985 0.1653 0.4397; 0.1617 0.4121 0.4392; 0.9996 0.9976 0.6899; 0.1665 0.2509 0.6893; 0.0016 0.1655 0.9384; 0.1658 0.4151 0.9406; 0.0111 0.5072 0.1877; 0.1555 0.7611 0.1825; 0.0021 0.6684 0.4424; 0.1756 0.9232 0.4441; 0.9990 0.4995 0.6929; 0.1777 0.7447 0.6955; 0.9983 0.6683 0.9378; 0.1678 0.9200 0.9356; 0.3312 0.0019 0.1866; 0.4998 0.2437 0.1865; 0.3345 0.1578 0.4432; 0.5090 0.4102 0.4365; 0.3346 0.0025 0.6771; 0.5004 0.2601 0.6933; 0.3324 0.1666 0.9364; 0.5015 0.4105 0.9283; 0.3352 0.4879 0.1829; 0.4984 0.7637 0.1803; 0.3339 0.6743 0.4365; 0.4911 0.9233 0.4416; 0.3412 0.5051 0.7089; 0.4885 0.7469 0.6987; 0.3334 0.6682 0.9387; 0.5092 0.9259 0.9389; 0.6657 0.9975 0.1782; 0.8342 0.2372 0.1855; 0.6680 0.1653 0.4368; 0.8331 0.4165 0.4450; 0.6654 0.0006 0.6869; 0.8328 0.2483 0.6928; 0.6655 0.1546 0.9420; 0.8346 0.4138 0.9466; 0.6567 0.4964 0.1821; 0.8417 0.7554 0.1853; 0.6634 0.6668 0.4498; 0.8326 0.9164 0.4370; 0.6574 0.4941 0.6994; 0.8312 0.7499 0.6935; 0.6666 0.6670 0.9428; 0.8237 0.9233 0.9431"}}, "run_times": ["one phase's search with PET-MAD, and its r²SCAN+rVV10 relaxations in our DFT code, 2 runs (96 atoms): 138 to 207 s each on 8 vCPUs (Intel Xeon).", "r²SCAN+rVV10 relaxations and responses to fields and strains, for 1 phase, in our DFT code (96 atoms): 2,916 s on 16 vCPUs (Intel Xeon).", "the phases relaxed again in r²SCAN, in our DFT code, with steps from PET-MAD (96 atoms): 50 s on 8 vCPUs (Intel Xeon).", "r²SCAN relaxations and responses to fields and strains, for 1 phase, in our DFT code (96 atoms): 3,979 s on 16 vCPUs (Intel Xeon).", "the phases relaxed again in PBEsol, in our DFT code, with steps from PET-MAD (96 atoms): 127 s on 8 vCPUs (Intel Xeon).", "PBEsol relaxations and responses to fields and strains, for 1 phase, in our DFT code (96 atoms): 3,140 s on 16 vCPUs (Intel Xeon).", "the phases relaxed again in LDA, in our DFT code, with steps from PET-MAD (96 atoms): 42 s on 8 vCPUs (Intel Xeon).", "LDA relaxations and responses to fields and strains, for 1 phase, in our DFT code (96 atoms): 2,454 s on 16 vCPUs (Intel Xeon).", "HSE06 relaxations and responses to fields and strains, for 1 phase, in our DFT code (96 atoms): 10,875 s on 16 vCPUs (Intel Xeon)."]}